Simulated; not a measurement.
{"formula": "MgSnO3", "space_group": "R-3", "property": "electric field gradients and quadrupole couplings", "method": {"name": "r²SCAN", "program": "dft", "known_error": "In our tests on 74 crystals, 83 quadrupole couplings of various elements lay typically 10% from the measured ones, and within 25% four times in five, though small ones can be far off."}, "notes": ["The gradients are for atoms at rest. Vzz is the tensor's principal value of largest size. A coupling is the size of eQVzz/h, for the isotope's tabulated quadrupole moment Q (Stone, IAEA, INDC(NDS)-0833, 2021).", "Spin–orbit coupling is left out, which can move the gradients at and beside Sn. In our tests it moved some heavy elements' by next to nothing, and Bi's in Bi₂Se₃ by over half.", "The remaining notes are on the crystal's structure and ground state.", "The gap in r²SCAN is typically 20 to 30% too narrow, by our tests."], "structure": {"cell": {"a": 5.265, "c": 14.102}, "sites": [["Mg", "6c", 0, 0, 0.1435], ["Sn", "6c", 0, 0, 0.3523], ["O", "18f", 0.0056, 0.3031, 0.2512]], "relaxed_in": "r²SCAN", "starting_structure": "a calculated one from the Materials Project"}, "values": {"sites": {"Mg": {"Vzz_1e21_V_per_m2": 0.63, "asymmetry": 0.0, "Vzz_axis": "along c", "isotope": "25Mg", "quadrupole_coupling_size_MHz": 3.04, "highest_NQR_line_MHz": 0.911}, "Sn": {"Vzz_1e21_V_per_m2": 4.5, "asymmetry": 0.0}, "O": {"Vzz_1e21_V_per_m2": -6.2, "asymmetry": 0.64, "isotope": "17O", "quadrupole_coupling_size_MHz": 3.84, "highest_NQR_line_MHz": 1.08}}}, "ground_state": {"method": "r²SCAN", "program": "dft", "energy_above_hull_meV_per_atom": 9, "magnetic_order": "none"}, "run_times": {"this_property": ["r²SCAN single point with electric field gradients (10 atoms, 7×7×7 k-mesh): 8 s on 4 vCPUs (AMD EPYC)."]}}